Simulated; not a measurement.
{"formula": "Rb2ZrF6", "space_group": "P-3m1", "property": "relaxed structure and ground state", "method": {"name": "revPBE+D3", "program": "dft", "in_general": "The crystal is relaxed with density functional theory in a plane-wave PAW code, using revPBE+D3, with spin. That is revPBE, a GGA functional, with the D3(BJ) correction for dispersion forces. DFT starts from a learned potential's guess (PET-MAD or PET-OMat) where that lies near the starting structure, and from the starting structure too where the guess goes far. A few collinear magnetic orders are tried wherever a moment survives, and the relaxation keeps the starting symmetry unless such an order lowers it. All this is at 0 K, for perfectly ordered crystals, without zero-point energy, spin–orbit coupling or a Hubbard U."}, "structure": {"cell": {"a": 6.271, "c": 4.936}, "sites": [["Rb", "2d", "1/3", "2/3", 0.3087], ["Zr", "1a", 0, 0, 0], ["F", "6i", 0.1564, 0.8436, 0.7738]], "relaxed_in": "revPBE+D3", "starting_structure": "a measured one from the Crystallography Open Database", "before_relaxation": {"space_group": "P-3m1", "cell": {"a": 6.16, "c": 4.82}, "sites": [["Rb", "2d", "1/3", "2/3", 0.309], ["Zr", "1a", 0, 0, 0], ["F", "6i", 0.167, 0.833, 0.794]]}}, "values": {"volume_Å3_per_atom": 18.68, "density_g_per_cm3": 3.72, "formation_energy_eV_per_atom": -3.384, "band_gap_eV": 6.93, "least_direct_gap_eV": 6.94, "magnetic_order": "none"}, "measured": ["Measured at an unlisted temperature: a = 6.160 Å and c = 4.820 Å (Bode and Teufer, Zeitschrift für anorganische und allgemeine Chemie 283, 18, 1956; COD 1534286). The relaxed volume is 6.1% larger. In the measured cell, the relaxed fractional coordinates put every atom within 0.15 Å of its measured place."], "notes_on_the_results": {"notes": ["Relaxed Rb₂ZrF₆: space group P-3m1, 9 atoms in the primitive cell, 18.68 Å³ per atom, 3.72 g/cm³", "Neighbours: Rb has 12 F (3 at 2.99, 6 at 3.16 and 3 at 3.27 Å) [RbF₁₂ anticuboctahedron]. Zr has 6 F at 2.03 Å [ZrF₆ octahedron]. F has 1 Zr at 2.03 Å and 4 Rb (1 at 2.99, 2 at 3.16 and 1 at 3.27 Å). The shortest Rb–Zr distance is 3.93 Å.", "Formation energy: −3.384 eV per atom, from bcc Rb (space group Im-3m), hcp Zr (space group P6_3/mmc) and F₂ molecules.", "Magnetism: no moments survive from a start with parallel spins.", "Band gap (revPBE+D3): 6.93 eV, indirect, from a point near k = (0, 0.23, 0.32) to Γ. The least direct gap is 6.94 eV, at Γ. Here k is in the reciprocal axes of the conventional cell."]}, "run_times": {"this_calculation": ["revPBE+D3 single point, 2 runs (9 atoms): 4 s (252 k-points) and 5 s (80 k-points, spin-polarised) on 4 vCPUs (Intel Xeon).", "revPBE+D3 relaxation (9 atoms, 80 k-points, 7 steps): 8 s on 4 vCPUs (AMD EPYC).", "revPBE+D3 single point with band energies, 2 runs (9 atoms, 80 k-points): 4 s (bands at 15 k-points) and 7 s (bands at 69 k-points) on 4 vCPUs (Intel Xeon).", "s-dftd3, D3 dispersion energies at several volumes (9 atoms): 1 s on 4 vCPUs (AMD EPYC).", "Together these used 1.9 vCPU-minutes."]}}